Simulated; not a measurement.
{"formula": "C9H12N2O3S", "space_group": "P-1", "property": "Bader charges", "method": {"name": "r²SCAN+rVV10, with Bader's analysis of the density", "program": "our DFT code", "known_error": "In our tests on over 100 crystals, our DFT code's and VASP's mean charges of an element differed by 0.01 e in the median, and by about 0.3 e at most, in perchlorates, where our DFT code's match a calculation with all the electrons."}, "notes": ["Sites are numbered by element in the order of the structure's list, and are given only where an element's atoms differ by 0.05 e or more.", "A Bader charge is not an oxidation state: in a salt it's usually smaller, and in an alloy it also counts how the atoms share the space.", "Our own script averages the atoms' charges, and gives any maximum of the density on a bond between two like atoms of a non-metal or metalloid to those atoms.", "The remaining notes are on the crystal's structure and ground state.", "In a crystal of molecules, the gap in r²SCAN+rVV10 was typically 35 to 45% narrower than by G₀W₀ in our tests."], "structure": {"cell": {"a": 5.213, "b": 8.222, "c": 11.999, "alpha": 90.94, "beta": 92.58, "gamma": 96.83}, "sites": [["C", "2i", 0.0521, 0.2091, 0.4308], ["C", "2i", 0.0658, 0.6934, 0.3914], ["C", "2i", 0.1034, 0.702, 0.5066], ["C", "2i", 0.1259, 0.2231, 0.6598], ["C", "2i", 0.1618, 0.2256, 0.7767], ["C", "2i", 0.2244, 0.597, 0.3212], ["C", "2i", 0.2791, 0.659, 0.9577], ["C", "2i", 0.2869, 0.1315, 0.596], ["C", "2i", 0.4014, 0.0935, 0.1268], ["H", "2i", 0.1295, 0.758, 0.7082], ["H", "2i", 0.099, 0.503, 0.2728], ["H", "2i", 0.1274, 0.7381, 0.9434], ["H", "2i", 0.2, 0.5302, 0.9513], ["H", "2i", 0.2513, 0.6415, 0.5492], ["H", "2i", 0.2734, 0.0529, 0.1925], ["H", "2i", 0.327, 0.6767, 0.2615], ["H", "2i", 0.3549, 0.0658, 0.4336], ["H", "2i", 0.3655, 0.538, 0.3708], ["H", "2i", 0.3012, 0.0769, 0.0449], ["H", "2i", 0.3798, 0.6867, 0.0387], ["H", "2i", 0.4259, 0.9694, 0.8679], ["O", "2i", 0.0294, 0.1902, 0.322], ["O", "2i", 0.3531, 0.6676, 0.7418], ["O", "2i", 0.4572, 0.0528, 0.6363], ["N", "2i", 0.1869, 0.2294, 0.8734], ["N", "2i", 0.2415, 0.134, 0.4814], ["S", "2i", 0.5105, 0.691, 0.8519]], "relaxed_in": "r²SCAN+rVV10", "starting_structure": "a measured one from the Crystallography Open Database"}, "values": {"mean_charges_e": {"C": 0.36, "H": 0.17, "O": -1.27, "N": -1.35, "S": 1.27}, "charges_of_unlike_sites_e": {"C1": 1.19, "C2": 0.02, "C3": 0.03, "C4": 0.11, "C5": 0.91, "C6": -0.02, "C7": -0.21, "C8": 1.42, "C9": -0.21, "H1": 0.66, "H2": 0.06, "H3": 0.07, "H4": 0.09, "H5": 0.1, "H6": 0.11, "H7": 0.06, "H8": 0.55, "H9": 0.04, "H10": 0.09, "H11": 0.1, "H12": 0.08, "O1": -1.23, "O2": -1.34, "O3": -1.25}, "mean_basin_volumes_Å3": {"C": 9.1, "H": 5.7, "O": 16.4, "N": 18.0, "S": 17.1}}, "ground_state": {"method": "r²SCAN+rVV10", "program": "our DFT code", "energy_above_hull_meV_per_atom": 201, "magnetic_order": "none"}, "notes_on_the_results": {"notes": ["The remaining notes are on the crystal's structure and ground state.", "Its volume ends 6% smaller than in the measured structure from which it began. The calculation leaves out thermal and zero-point expansion."]}, "run_times": {"this_property": ["Our DFT code, r²SCAN+rVV10 single point with Bader charges (54 atoms, 84 k-points): 31 s on 16 vCPUs (AMD EPYC)."]}}